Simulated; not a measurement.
{"formula": "Nb9VO25", "space_group": "I-4", "property": "surface energy and band edges", "of": {"face": "(1 2 0)", "termination": "O, with O at 0.29 Å, O at 0.43 Å and O at 0.53 Å beneath it as cut"}, "method": {"name": "r²SCAN on a slab, with HSE06 for the band edges that are marked so", "program": "dft", "known_error": "In our tests on ten faces, ionisation energies were on average 0.4 eV off in HSE06 and 0.8 in r²SCAN, and up to 1.1 and 1.7 too low (MgO), and seven faces' affinities 0.3 and 0.4 eV off on average, and up to 0.9 and 1.2; the surface energy is untested."}, "notes": ["The band edges given are the crystal's own.", "The surface stress is rough: in our test on one face of a metal, it went from 0.8 to 1.9 N/m with the mesh and the thickness.", "The cut isn't flat, but goes round some atoms.", "The cut breaks 8.9 Nb–O (1.95 to 2.32 Å) bonds per nm², for the two new faces together.", "The slab is bare and stoichiometric. A learned potential (PET-OMat) chose its cut and starting positions, from which r²SCAN relaxed it, with its middle held. A reconstruction may have been missed.", "The remaining notes are on the crystal's structure and ground state.", "In our tests on thirteen oxides of pentavalent V, the gap in r²SCAN was from 13% narrower than the measured one to 30% wider, and more often wider."], "caution": "Some of these results are doubtful; see the notes after them.", "values": {"surface_energy_J_per_m2": 1.11, "ionisation_energy_eV": 7.98, "electron_affinity_eV": 5.43, "ionisation_energy_hse06_eV": 8.72, "electron_affinity_hse06_eV": 5.21, "work_function_eV": 6.59, "gap_at_face_eV": 0.0, "tensile_surface_stress_averaged_over_directions_N_per_m": 0.7, "outer_atoms_move_out_from_slab_middle_A": {"O": 0.19}}, "structure": {"cell": {"a": 15.79, "c": 3.818}, "sites": [["Nb", "2a", 0, 0, 0], ["Nb", "8g", 0.106, 0.2183, 0.0002], ["Nb", "8g", 0.1161, 0.6752, 0.992], ["V", "2c", 0, 0.5, 0.25], ["O", "2b", 0, 0, 0.5], ["O", "8g", 0.012, 0.7204, 0.9924], ["O", "8g", 0.0515, 0.116, 0.0013], ["O", "8g", 0.055, 0.4271, 0.4894], ["O", "8g", 0.112, 0.2513, 0.4979], ["O", "8g", 0.1473, 0.6584, 0.5012], ["O", "8g", 0.1764, 0.783, 0.0076]], "relaxed_in": "r²SCAN", "starting_structure": "a calculated one from the Materials Project", "slab": {"atoms": 175, "thickness_A": 17.7, "surface_cell": {"a": 3.82, "b": 35.31, "gamma": 90.0}}}, "ground_state": {"method": "r²SCAN", "program": "dft", "energy_above_hull_meV_per_atom": 0, "magnetic_order": "none"}, "notes_on_the_results": {"notes": ["The face has states of its own at the Fermi level. Moments or a larger reconstruction could open a gap and lower the energy.", "HSE06 was run on a mesh that is coarse for a slab with no gap, so its band edges are less sure."]}, "run_times": {"this_property": ["The learned potential PET-OMat, first guess at the structure, which DFT may not use (35 atoms): 14 s on 4 vCPUs (AMD EPYC).", "The learned potential PET-OMat, screening and relaxations of candidate slabs, 7 runs: from 11 s (at most 128 atoms) to 7.9 min (at most 200 atoms, 5 faces) on 16 vCPUs, summing to 33 min.", "r²SCAN relaxation in a fixed cell, 7 runs (cell with vacuum): from 53 s (70 atoms, 10 k-points, 8 steps) to 17 min (175 atoms, 20 k-points, 14 steps) on 16 vCPUs (AMD EPYC), summing to 31 min.", "r²SCAN single point, 21 runs: from 15 s (70 atoms, 4 k-points, cell with vacuum) to 11 min (175 atoms, 25 k-points, cell with vacuum) on 16 vCPUs (AMD EPYC), summing to 53 min.", "r²SCAN single point, 4 runs (35 atoms): from 44 s (28 k-points) to 72 s (48 k-points) on 4 vCPUs (AMD EPYC), summing to 3.9 min.", "r²SCAN single point, 2 runs (210 atoms, 25 k-points, cell with vacuum): 9.2 to 10 min each on 32 vCPUs (AMD EPYC).", "r²SCAN single point with band energies, 2 runs (105 atoms, 12 k-points, bands at 21 k-points, cell with vacuum): 2.8 to 3.5 min each on 16 vCPUs (AMD EPYC).", "r²SCAN single point with band energies (35 atoms, 24 k-points, bands at 1 k-point): 25 s on 4 vCPUs (AMD EPYC).", "HSE06 single point with band energies (35 atoms, 24 k-points, bands at 3 k-points): 2.2 min on 16 vCPUs (Intel Xeon).", "HSE06 single point, 3 runs (cell with vacuum): from 1.8 min (70 atoms, 4 k-points) to 11 min (105 atoms, 6 k-points) on 16 vCPUs (AMD EPYC), summing to 15 min.", "Together these used 48 vCPU-hours.", "These runs were for 8 cuts of its faces together."]}}